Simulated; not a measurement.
{"material": "amorphous SiO₂/largely crystalline HfO₂ with an oxide layer of 75% Ac and 25% Pm", "family": "dipole layers between amorphous silica and largely crystalline hafnia", "design": {"dopant": "Ac", "codopant": "Pm", "share": 25}, "added_cations_1e14_per_cm2": {"Ac": 5.44, "Pm": 1.81}, "method": "Learned potentials made this structure. NEP89 quenched the two films, and PET-MAD relaxed them, and then, with every mass set to 25 u, melted the middle of the stack at 5000 K, held it at 3200 K for 4.5 ps, cooled it to 1400 K in 9 ps and then to 100 K, and relaxed it. r²SCAN in our DFT code at 500 eV (PAW, Γ point, dipole correction) then relaxed it for up to 12 steps, towards 0.12 eV/Å. Atoms tagged 0 stayed where the potentials put them, and those tagged 2 moved as one body. The undoped stacks' and crystalline oxides' values were calculated beforehand in our DFT code, with the same PAW files. A threshold shift is the vacuum step of a blank, which is the same stack with a layer of HfO₂, less this stack's. The learned potential is poor for open 4f shells, so it melted La in place of Pm, and only the DFT relaxation tells the two apart. There Pm is trivalent, with its 4f electrons held in the core, so their levels are left out of the gap.", "check_against_measurements": "This method missed its check: for six elements, differences between mean shifts were 0.32 V off, where 0.25 was allowed and predicting no change gives 0.44. That supports a large change's direction, and not its size. The other quantities are unchecked. No measured shift was compared for Ac. No measured shift was compared for Pm.", "limits": "There is no silicon channel, gate metal or fixed charge, and the layer was put at the interface by hand. The potentials have no explicit long-range electrostatics. PET-MAD's energies favour large dipoles more than r²SCAN's do, so it probably exaggerates differences between layers. The slab's free faces can set its gap. The melt's height is fixed by an assumed volume for each oxide, which the added thickness mostly repeats.", "note": "This is one small glass. Its step scatters from glass to glass by 0.6 to 1.2 V, depending on the layer, so only the mean of many is a prediction. A state's shares are as our DFT code divides it among the atoms, and another division would give other shares.", "caution": "Some of these results are doubtful; see the notes after them.", "zero_of_the_shifts": "The blank only adds HfO₂ to HfO₂, which should shift nothing, yet its vacuum step lies 0.26 ± 0.05 V from that of the stack with no layer, for an unknown cause. So the zero of these shifts is unsure by about that much, and those from the blank were mostly more negative than the measured ones.", "threshold_shift_of_all_cells_V": {"mean": -0.536, "standard_error": 0.059, "cells": 127, "mean_from_the_stack_with_no_layer": -0.267}, "r2SCAN": {"vacuum_step_hafnia_less_silica_eV": -0.172, "slab_gap_eV": 3.96, "highest_filled_state_shares": {"Si": 0.0, "O": 0.93, "Hf": 0.03, "Pm": 0.0, "Ac": 0.04}, "lowest_empty_state_shares": {"Si": 0.14, "O": 0.67, "Hf": 0.03, "Pm": 0.11, "Ac": 0.05}, "threshold_shift_V": -0.679, "largest_force_left_eV_per_angstrom": 0.087, "dopants": {"Ac": {"effective_coordination_number": 5.43, "oxygen_bond_angstrom": 2.513, "share_of_its_oxygens_on_Si": 0.13, "share_of_its_oxygens_on_Hf": 0.83}, "Pm": {"effective_coordination_number": 3.78, "oxygen_bond_angstrom": 2.253, "share_of_its_oxygens_on_Si": 0.25, "share_of_its_oxygens_on_Hf": 0.62}}, "Si_O_Si_bridges": 45, "oxygens_on_one_Si": 6, "O_O_bonds": 0}, "structure_from_the_learned_potentials": {"cell_angstrom": [10.5, 10.5, 30.0], "elements": "Si O Si O O O O O O Si O O O O Si Si O Si O Si O O O O Si O Si Si O O Si O O Si Si Si O O O Si O Si O O O Si Si Si Si O O O O O O O O O O O Si Si O O Si O O Si O O O O O O O Hf Hf O O Hf O O O Hf O O Hf O Hf O O Hf O Hf O O Hf Hf O O Hf O O Hf O O O O Hf Hf Hf O O O O O Hf O Hf O O O O O O O O Hf Hf O O O Hf Hf Hf O O O O O O Hf Hf O O O O O Pm Ac O Pm O Ac O O O Ac Ac Ac Ac O O O", "tags": "00010100001101010001111001111001111101100101001000011001000111011110001111212111112121212121211111221211212122221112212222211211122122121222122211111111111111111111", "positions_angstrom": [[9.522, 5.212, 6.614], [1.116, 10.161, 7.825], [8.882, 2.516, 6.608], [2.121, 9.458, 11.883], [2.77, 6.05, 5.782], [8.147, 3.222, 12.506], [8.828, 3.955, 5.831], [6.67, 3.954, 9.18], [2.35, 8.626, 5.9], [1.227, 9.735, 6.235], [0.543, 7.776, 13.012], [7.785, 6.627, 15.243], [7.623, 1.512, 6.34], [4.218, 8.251, 10.282], [9.323, 7.994, 6.554], [3.403, 4.408, 9.346], [2.025, 3.406, 5.52], [4.542, 7.228, 9.065], [2.175, 1.933, 7.57], [2.987, 0.2, 11.258], [8.634, 1.422, 10.697], [0.772, 1.812, 9.759], [2.395, 1.678, 11.804], [5.944, 7.46, 8.246], [6.15, 8.318, 6.866], [4.528, 10.308, 11.723], [7.822, 8.255, 11.534], [10.061, 8.078, 9.645], [2.86, 0.306, 9.654], [8.635, 5.38, 7.982], [1.447, 2.0, 6.113], [7.539, 9.688, 10.809], [6.187, 2.187, 11.11], [4.931, 8.691, 11.665], [9.37, 4.176, 11.946], [1.415, 2.736, 10.936], [1.71, 0.561, 5.392], [4.268, 3.081, 9.637], [2.705, 6.751, 12.185], [3.375, 7.465, 6.35], [9.518, 6.581, 5.772], [7.56, 1.794, 11.899], [7.717, 8.217, 6.446], [4.289, 5.73, 9.684], [3.365, 7.484, 7.976], [2.111, 4.739, 6.496], [1.571, 7.887, 11.816], [8.258, 4.146, 8.957], [6.875, 0.624, 7.507], [3.033, 4.495, 7.791], [9.944, 7.774, 8.06], [7.362, 0.838, 13.123], [0.318, 3.316, 12.031], [5.924, 9.937, 6.959], [8.842, 2.826, 8.205], [9.986, 9.695, 9.941], [4.935, 7.755, 5.895], [0.576, 4.932, 6.994], [10.242, 9.147, 5.866], [0.951, 7.583, 10.335], [8.589, 0.012, 9.896], [5.801, 2.66, 9.615], [5.98, 1.523, 8.499], [8.81, 7.445, 10.513], [3.743, 6.742, 13.459], [9.041, 4.416, 10.378], [6.274, 7.766, 11.582], [1.67, 0.915, 8.722], [10.326, 1.927, 6.236], [8.086, 10.448, 8.352], [2.125, 4.073, 10.334], [3.022, 7.002, 14.9], [10.308, 3.241, 16.052], [6.943, 1.684, 18.464], [1.334, 4.716, 24.603], [3.811, 6.122, 16.605], [8.34, 6.161, 23.073], [5.909, 3.871, 19.865], [9.935, 9.354, 19.111], [9.666, 7.203, 14.291], [0.997, 3.668, 19.839], [4.376, 8.668, 20.021], [6.582, 2.326, 22.597], [10.172, 2.329, 20.461], [1.328, 2.273, 24.541], [0.153, 6.663, 16.011], [3.083, 3.569, 24.18], [1.627, 8.641, 20.354], [6.584, 3.576, 24.184], [1.28, 6.24, 20.948], [4.837, 9.967, 24.6], [7.595, 4.986, 19.685], [10.081, 7.568, 22.582], [3.035, 7.165, 20.352], [1.697, 9.266, 17.16], [1.289, 1.127, 20.925], [10.37, 8.402, 17.138], [6.193, 7.89, 20.488], [6.587, 10.296, 22.787], [8.34, 9.973, 24.598], [6.674, 2.067, 20.447], [3.087, 5.04, 22.788], [8.056, 8.613, 17.343], [10.326, 7.738, 20.421], [10.084, 10.295, 22.776], [4.856, 1.299, 20.899], [3.082, 2.318, 22.592], [8.499, 4.486, 17.992], [4.838, 0.91, 23.078], [10.087, 8.822, 24.166], [1.335, 0.907, 23.065], [10.076, 2.322, 22.586], [4.75, 6.236, 20.996], [9.33, 5.352, 13.051], [8.328, 6.562, 20.855], [8.336, 2.28, 24.549], [4.838, 6.158, 23.076], [5.07, 7.875, 16.533], [3.089, 8.821, 24.17], [6.598, 7.574, 22.591], [3.091, 7.567, 22.587], [3.089, 10.292, 22.779], [4.831, 4.719, 24.608], [3.425, 2.151, 18.53], [3.009, 6.234, 18.48], [1.337, 7.525, 24.535], [6.51, 6.646, 18.921], [8.32, 10.469, 18.67], [8.631, 2.611, 16.977], [8.347, 7.53, 24.548], [6.586, 5.046, 22.794], [9.729, 8.948, 15.282], [8.335, 0.914, 23.071], [1.336, 6.153, 23.069], [6.793, 7.074, 16.981], [4.83, 2.276, 24.554], [8.396, 0.951, 20.845], [4.842, 7.526, 24.546], [8.336, 4.724, 24.605], [10.086, 5.04, 22.784], [5.585, 5.263, 16.511], [6.592, 8.823, 24.176], [10.083, 3.57, 24.176], [1.338, 9.967, 24.591], [2.765, 1.565, 15.19], [9.674, 1.734, 18.618], [8.499, 0.621, 16.653], [8.427, 3.512, 20.673], [1.607, 3.212, 14.611], [7.378, 9.939, 14.974], [7.146, 3.024, 15.662], [6.867, 4.778, 14.236], [10.282, 6.891, 18.632], [0.668, 4.873, 17.801], [4.45, 8.249, 13.19], [8.299, 8.291, 13.055], [5.185, 0.235, 15.905], [3.396, 3.502, 20.445], [3.209, 9.692, 15.3], [4.922, 2.421, 16.761], [2.765, 0.001, 19.4], [4.716, 5.485, 13.562], [7.008, 9.464, 19.782], [2.775, 4.418, 16.236]]}, "structure_after_r2SCAN": {"cell_angstrom": [10.5, 10.5, 30.0], "elements": "Si O Si O O O O O O Si O O O O Si Si O Si O Si O O O O Si O Si Si O O Si O O Si Si Si O O O Si O Si O O O Si Si Si Si O O O O O O O O O O O Si Si O O Si O O Si O O O O O O O Hf Hf O O Hf O O O Hf O O Hf O Hf O O Hf O Hf O O Hf Hf O O Hf O O Hf O O O O Hf Hf Hf O O O O O Hf O Hf O O O O O O O O Hf Hf O O O Hf Hf Hf O O O O O O Hf Hf O O O O O Pm Ac O Pm O Ac O O O Ac Ac Ac Ac O O O", "tags": "00010100001101010001111001111001111101100101001000011001000111011110001111212111112121212121211111221211212122221112212222211211122122121222122211111111111111111111", "positions_angstrom": [[9.522, 5.212, 6.614], [1.116, 10.161, 7.825], [8.882, 2.516, 6.608], [2.077, 9.424, 11.854], [2.77, 6.05, 5.782], [8.095, 3.181, 12.484], [8.828, 3.955, 5.831], [6.67, 3.954, 9.18], [2.35, 8.626, 5.9], [1.227, 9.735, 6.235], [0.511, 7.696, 12.963], [7.638, 6.475, 15.089], [7.623, 1.512, 6.34], [4.16, 8.292, 10.212], [9.323, 7.994, 6.554], [3.394, 4.41, 9.355], [2.025, 3.406, 5.52], [4.542, 7.228, 9.065], [2.175, 1.933, 7.57], [2.956, 0.169, 11.258], [8.593, 1.414, 10.666], [0.749, 1.812, 9.729], [2.364, 1.654, 11.782], [5.944, 7.46, 8.246], [6.15, 8.318, 6.866], [4.491, 10.275, 11.709], [7.747, 8.2, 11.432], [10.033, 8.069, 9.644], [2.851, 0.305, 9.648], [8.635, 5.38, 7.982], [1.447, 2.0, 6.113], [7.49, 9.654, 10.74], [6.143, 2.168, 11.098], [4.879, 8.658, 11.613], [9.33, 4.111, 11.93], [1.401, 2.713, 10.921], [1.71, 0.561, 5.392], [4.259, 3.084, 9.607], [2.694, 6.704, 12.004], [3.375, 7.465, 6.35], [9.518, 6.581, 5.772], [7.512, 1.75, 11.88], [7.717, 8.217, 6.446], [4.291, 5.73, 9.672], [3.365, 7.484, 7.976], [2.111, 4.739, 6.496], [1.535, 7.837, 11.774], [8.258, 4.146, 8.957], [6.875, 0.624, 7.507], [3.033, 4.495, 7.791], [9.944, 7.774, 8.06], [7.332, 0.735, 13.038], [0.285, 3.256, 12.016], [5.924, 9.937, 6.959], [8.842, 2.826, 8.205], [9.97, 9.684, 9.953], [4.935, 7.755, 5.895], [0.576, 4.932, 6.994], [10.242, 9.147, 5.866], [0.921, 7.558, 10.285], [8.571, -0.006, 9.899], [5.79, 2.662, 9.612], [5.98, 1.523, 8.499], [8.752, 7.409, 10.416], [3.737, 6.599, 13.271], [9.048, 4.386, 10.361], [6.202, 7.721, 11.416], [1.67, 0.915, 8.722], [10.326, 1.927, 6.236], [8.086, 10.448, 8.352], [2.108, 4.055, 10.325], [2.924, 6.75, 14.663], [10.036, 3.014, 15.85], [6.639, 1.443, 18.271], [0.992, 4.514, 24.396], [3.591, 5.9, 16.407], [7.997, 5.959, 22.866], [5.608, 3.667, 19.594], [9.655, 9.186, 18.944], [9.556, 7.094, 14.201], [0.653, 3.507, 19.69], [4.096, 8.425, 19.809], [6.24, 2.123, 22.39], [9.86, 2.148, 20.272], [0.985, 2.07, 24.334], [0.02, 6.533, 15.877], [2.74, 3.366, 23.973], [1.331, 8.442, 20.151], [6.242, 3.373, 23.977], [0.963, 6.052, 20.744], [4.495, 9.764, 24.393], [7.303, 4.76, 19.463], [9.739, 7.366, 22.375], [2.727, 6.97, 20.133], [1.48, 9.049, 17.075], [0.933, 0.927, 20.744], [10.145, 8.262, 17.038], [5.906, 7.634, 20.282], [6.245, 10.093, 22.58], [7.998, 9.771, 24.391], [6.348, 1.882, 20.231], [2.745, 4.837, 22.581], [7.757, 8.443, 17.168], [10.032, 7.562, 20.234], [9.741, 10.092, 22.569], [4.537, 1.1, 20.701], [2.74, 2.116, 22.385], [8.236, 4.28, 17.787], [4.495, 0.707, 22.871], [9.745, 8.62, 23.959], [0.992, 0.704, 22.858], [9.734, 2.12, 22.379], [4.41, 5.996, 20.794], [9.297, 5.294, 12.99], [7.967, 6.336, 20.669], [7.993, 2.078, 24.342], [4.495, 5.955, 22.87], [4.812, 7.651, 16.384], [2.746, 8.618, 23.963], [6.255, 7.371, 22.384], [2.748, 7.364, 22.38], [2.747, 10.089, 22.572], [4.489, 4.516, 24.401], [3.105, 2.021, 18.312], [2.742, 5.97, 18.272], [0.994, 7.323, 24.328], [6.216, 6.405, 18.697], [8.018, 10.28, 18.508], [8.369, 2.396, 16.781], [8.004, 7.327, 24.341], [6.244, 4.843, 22.587], [9.559, 8.818, 15.184], [7.993, 0.711, 22.864], [0.994, 5.95, 22.862], [6.555, 6.891, 16.8], [4.488, 2.073, 24.347], [8.055, 0.744, 20.645], [4.5, 7.324, 24.339], [7.994, 4.521, 24.398], [9.744, 4.837, 22.577], [5.37, 5.062, 16.218], [6.25, 8.621, 23.969], [9.74, 3.367, 23.969], [0.996, 9.764, 24.384], [2.528, 1.324, 15.036], [9.366, 1.56, 18.446], [8.292, 0.412, 16.505], [8.083, 3.3, 20.499], [1.315, 2.949, 14.524], [7.135, 9.746, 14.858], [6.91, 2.822, 15.46], [6.732, 4.637, 14.184], [9.943, 6.705, 18.462], [0.405, 4.69, 17.625], [4.424, 8.141, 13.105], [8.218, 8.191, 12.938], [4.954, 0.014, 15.718], [3.092, 3.371, 20.243], [2.956, 9.461, 15.166], [4.59, 2.236, 16.506], [2.522, -0.154, 19.267], [4.774, 5.397, 13.246], [6.758, 9.19, 19.619], [2.526, 4.227, 15.928]]}, "notes_on_the_results": {"known_limit": "Where our DFT code holds a lanthanide's 4f shell in the core, it uses pslibrary's PAW files with an added f projector. That projector was set by agreement with VASP, so a repeat in VASP isn't wholly independent. "}, "run_times": ["melt and quench of 2 cells with the learned potential PET-MAD, 64 runs (164 atoms): 2,032 to 6,404 s each on 4 vCPUs (AMD EPYC, Intel Xeon).", "r²SCAN relaxation in our DFT code, 127 runs (164 atoms): 385 to 2,608 s each on 16 vCPUs (AMD EPYC, Intel Xeon).", "HSE06 single point in our DFT code, 4 runs (164 atoms): 927 to 1,540 s each on 16 vCPUs (AMD EPYC)."]}